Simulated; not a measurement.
{"guest": "As", "face": "CoAl(110)", "about": "As in place of Al, from the face inwards. That bears on whether it gathers at the face of a growing film of CoAl, or is buried in it. The face was cut from the crystal with a = 2.84 Å, with Al and Co outermost. It's the face that NiAl and RhAl have lowest in rev-vdW-DF2, and its surface energy is 5% above that of CoAl's own lowest, (210), at the middle of the film's range of chemical potentials. In r²SCAN+rVV10 a thinner clean slab has a lower magnetic state, which isn't used.", "method": "Plane-wave PAW DFT in VASP 6.6.1, with its usual datasets at 450 eV. rev-vdW-DF2 made the structures, from the proposals of the learned potential PET-MAD. RPBE, BEEF-vdW and r²SCAN+rVV10 are single points on those, with all lengths scaled to each one's own lattice. The face is an ideal one, in a small cell with no other defect, and energies are electronic unless they say otherwise. The slab is Al36Co36, 10.1 Å thick with its lowest 24 atoms held, in a cell of 0.68 nm² by 23.5 Å. Its k-mesh is 3×3 for structures and 4×4 shifted for energies, which are extrapolated from a Gaussian smearing of 0.2 eV, and have a dipole correction. The slab's runs have no spin, and each state was tested for a magnet from one start in rev-vdW-DF2. Against rev-vdW-DF2's, lengths are +1.3% in RPBE, +0.7% in BEEF-vdW, -0.7% in r²SCAN+rVV10. The guest is counted from AsH3 less 3/2 H2, in the gas, and the atom that it replaces from solid Al, which needn't be in equilibrium with this compound.", "search": "One Al atom was replaced in each of 3 of its planes. At each site, PET-MAD relaxed 32 starts up to 1.5 Å off the site, and DFT the lowest one or two that stayed within 2.4 Å of it and left the other atoms on theirs. Any structure in which whole planes of the film had slid was set aside, even if lower, since these values are for the unfaulted film. The guest may be lower between the atoms, on top of the face, or where a neighbour has filled the site, none of which is sought here, and nor is any barrier.", "known_errors": ["Our check against measurements, mostly quoted ones, had only lone atoms in pure metals, with no halogen and only two on a lattice site. It added the interstitials' zero-point energies. For the deepest H's energy against the enthalpy of solution in the bulk, in 14 cases (H), rev-vdW-DF2 was off by a mean 0.11 eV (24% of their mean size), and by 21% in the changes between them, which met our mark. The first figure is 42% in RPBE, 52% in BEEF-vdW and 23% in r²SCAN+rVV10. For the face's state against the deepest, beside the enthalpy of segregation, in 15 cases (C, S, Si and H), rev-vdW-DF2 was off by a mean 0.29 eV (23% of their mean size), and by 56% in the changes between them, which missed our mark. The first figure is 25% in RPBE, 25% in BEEF-vdW and 30% in r²SCAN+rVV10. Those on a lattice site were off by 0.70 eV (50%) and 0.75 eV (79%), against measurements that we had marked beforehand as weak.", "In random samples, the differences between a case's states and tops moved by a mean 0.01 eV (1% of their mean size) and at most 0.10 eV, in 174 cases, with two more k-points each way in rev-vdW-DF2. Lone atoms' formation energies then moved by a mean 0.01 eV (1% of their mean size) and at most 0.14 eV, in 171 cases. The Bader charges' grid wasn't tested.", "Our DFT code, a second code with its own datasets, differed on the energies between states and tops by a mean 0.02 eV (1% of their mean size) and at most 0.14 eV, in 122 cases, and in r²SCAN+rVV10 by a mean 0.02 eV (1% of their mean size) and at most 0.15 eV, in 122 cases. It didn't repeat the formation energies.", "On lattice sites, a larger slab moved those differences in rev-vdW-DF2 by a mean 0.11 eV (13% of their mean size) and at most 0.53 eV, in 18 cases, and the formation energies by a mean 0.09 eV (5% of their mean size) and at most 0.59 eV, in 20 cases.", "Between the atoms, a larger slab moved those differences in rev-vdW-DF2 by a mean 0.08 eV (4% of their mean size) and at most 0.37 eV, in 9 cases, and the formation energies by a mean 0.05 eV (4% of their mean size) and at most 0.20 eV, in 9 cases.", "With three times the starts, on the same potential, 1 of 119 states and 1 of 15 tops were new or over 0.05 eV lower."], "sites": [{"site_under_the_outermost_atoms_Å": 0.0, "the_guest_lies": "in the site", "formation_energy_eV": {"rev-vdW-DF2": -1.07, "RPBE": -0.6, "BEEF-vdW": -0.92, "r²SCAN+rVV10": -0.96, "range": "0.47 eV, 53% of their mean size", "signs": "agree"}, "energy_over_that_at_4.1_Å_eV": {"rev-vdW-DF2": -1.58, "RPBE": -1.62, "BEEF-vdW": -1.66, "r²SCAN+rVV10": -1.88, "range": "0.30 eV, 18% of their mean size", "signs": "agree"}, "in_rev-vdW-DF2": {"move_off_the_site_Å": 0.09, "height_over_the_clean_face's_outermost_atoms_Å": 0.09, "nearest_neighbours_Å": {"Co": [2.4, 2.4, 2.41, 2.41, 2.61, 2.61], "Al": [2.87, 2.87]}, "bader_charge_e": -0.35, "largest_move_of_a_film_atom_Å": 0.08, "it_and_its_neighbours_Å": "As 0.00 0.00 0.09; Co -2.30 0.62 -0.21; Co 2.30 -0.62 -0.21; Co 1.41 1.93 -0.21; Co -1.41 -1.93 -0.21; Co -0.46 1.31 -2.12; Co 0.46 -1.31 -2.12; Al -0.95 2.70 -0.02; Al 0.95 -2.70 -0.02"}}, {"site_under_the_outermost_atoms_Å": 2.1, "the_guest_lies": "in the site", "formation_energy_eV": {"rev-vdW-DF2": 0.03, "RPBE": 0.58, "BEEF-vdW": 0.3, "r²SCAN+rVV10": 0.38, "range": "0.55 eV, 171% of their mean size", "signs": "too near zero to tell"}, "energy_over_that_at_4.1_Å_eV": {"rev-vdW-DF2": -0.47, "RPBE": -0.43, "BEEF-vdW": -0.44, "r²SCAN+rVV10": -0.54, "range": "0.11 eV, 23% of their mean size", "signs": "agree"}, "in_rev-vdW-DF2": {"move_off_the_site_Å": 0.01, "height_over_the_clean_face's_outermost_atoms_Å": -2.11, "nearest_neighbours_Å": {"Co": [2.31, 2.31, 2.41, 2.41, 2.42, 2.42, 2.43, 2.43]}, "bader_charge_e": -0.24, "largest_move_of_a_film_atom_Å": 0.14, "it_and_its_neighbours_Å": "As 0.00 0.00 -2.11; Co -0.46 1.30 -0.25; Co 0.46 -1.30 -0.25; Co -2.32 0.65 -2.15; Co 2.32 -0.65 -2.15; Co -1.40 -1.97 -2.15; Co 1.40 1.97 -2.15; Co 0.46 -1.31 -4.10; Co -0.46 1.31 -4.10"}}, {"site_under_the_outermost_atoms_Å": 4.1, "the_guest_lies": "in the site", "formation_energy_eV": {"rev-vdW-DF2": 0.51, "RPBE": 1.01, "BEEF-vdW": 0.74, "r²SCAN+rVV10": 0.92, "range": "0.50 eV, 63% of their mean size", "signs": "agree"}, "in_rev-vdW-DF2": {"move_off_the_site_Å": 0.0, "height_over_the_clean_face's_outermost_atoms_Å": -4.12, "nearest_neighbours_Å": {"Co": [2.37, 2.37, 2.41, 2.41, 2.41, 2.41, 2.42, 2.42], "Al": [2.89, 2.89]}, "bader_charge_e": -0.29, "largest_move_of_a_film_atom_Å": 0.07, "it_and_its_neighbours_Å": "As 0.00 0.00 -4.12; Co -0.46 1.30 -2.19; Co 0.46 -1.30 -2.19; Co -1.39 -1.97 -4.14; Co 1.39 1.97 -4.14; Co -2.32 0.65 -4.14; Co 2.32 -0.65 -4.14; Co -0.46 1.31 -6.09; Co 0.46 -1.31 -6.09; Al 0.96 -2.72 -4.12; Al -0.96 2.72 -4.12"}}], "run_times": ["rev-vdW-DF2 single points on a crystal at several volumes in VASP, 2 runs (1 to 2 atoms): 338 to 364 s each on 16 vCPUs (AMD EPYC).", "RPBE single points on a crystal at several volumes in VASP, 2 runs (1 to 2 atoms): 19 to 24 s each on 16 vCPUs (AMD EPYC).", "BEEF-vdW single points on a crystal at several volumes in VASP, 2 runs (1 to 2 atoms): 347 to 388 s each on 16 vCPUs (AMD EPYC).", "r²SCAN+rVV10 single points on a crystal at several volumes in VASP, 2 runs (1 to 2 atoms): 83 to 100 s each on 16 vCPUs (AMD EPYC).", "a search with the learned potential PET-MAD, 4 runs (72 atoms): 37 to 66 s each on 16 vCPUs (AMD EPYC, Intel Xeon).", "rev-vdW-DF2 relaxation of a slab in VASP, with the learned potential PET-MAD choosing the steps, 5 runs (72 atoms): 583 to 816 s each on 16 vCPUs (AMD EPYC).", "rev-vdW-DF2 single point on a slab in VASP, with Bader's charges by critic2, 4 runs (72 atoms): 433 to 699 s each on 16 vCPUs (AMD EPYC).", "RPBE, BEEF-vdW and r²SCAN+rVV10 single points on a slab in VASP, 4 runs (72 atoms): 2,030 to 3,101 s each on 16 vCPUs (AMD EPYC).", "rev-vdW-DF2 test for spin in VASP, 4 runs (72 atoms): 1,672 to 10,640 s each on 16 vCPUs (AMD EPYC, Intel Xeon).", "rev-vdW-DF2 relaxation of a molecule, and its single points in four functionals, in VASP, 2 runs (2 to 4 atoms): 132 to 254 s each on 16 vCPUs (AMD EPYC)."]}